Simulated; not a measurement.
{"formula": "PbS", "space_group": "Fm-3m", "property": "a calculation that gave no result", "of": "the cohesive energy", "method": {"name": "diffusion Monte Carlo on cohesion, starting from the crystal as relaxed in r²SCAN+rVV10", "program": "Quantum ESPRESSO 7.5", "in_general": "Fixed-node diffusion Monte Carlo on LDA's orbitals with ccECP pseudopotentials, extrapolated from two supercells and two time steps, without vibrations or spin–orbit coupling. In our tests this set-up missed twelve simple crystals' measurements without zero-point energy (Goldzak et al., 2022) by 0.05 eV per atom on average and 0.12 at most. r²SCAN's average was 0.06. This set-up missed some compounds of Ti or later groups' metals by up to 0.8. Quantum ESPRESSO gives the crystal's orbitals and size corrections, and QMCPACK its energy. The free atoms are QMCPACK's on PySCF's orbitals, or PySCF's alone for H, Li, Be, Na and Mg. Our own scripts extrapolate the energies."}, "notes": ["Its times may leave out other runs that it had begun."], "structure": {"cell": {"a": 5.941}, "sites": [["Pb", "4a", 0, 0, 0], ["S", "4b", 0.5, 0.5, 0.5]], "relaxed_in": "r²SCAN+rVV10", "starting_structure": "a measured one from the Crystallography Open Database"}, "notes_on_the_results": {"notes": ["The calculation failed on PbS in Fm-3m. It has almost no gap in LDA, whose orbitals this tool takes, and the tool is set up only for a clear one."]}, "run_times": {"this_calculation": ["Quantum ESPRESSO, LDA ground states without and with the KZK finite-size correction (2 atoms, 288 k-points, 110 Ry cutoff): 23 s on 16 vCPUs (AMD EPYC)."]}}